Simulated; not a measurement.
{"formula": "Pb7O4(BO3)Br3", "space_group": "C2/c", "property": "relaxed structure and ground state", "method": {"name": "r²SCAN+D3", "program": "dft", "in_general": "The crystal is relaxed with density functional theory in a plane-wave PAW code, using r²SCAN+D3, with spin. That is r²SCAN, a meta-GGA functional, with the D3(BJ) correction for dispersion forces. DFT starts from a learned potential's guess (PET-MAD or PET-OMat) where that lies near the starting structure, and from the starting structure too where the guess goes far. A few collinear magnetic orders are tried wherever a moment survives, and the relaxation keeps the starting symmetry unless such an order lowers it. All this is at 0 K, for perfectly ordered crystals, without zero-point energy, spin–orbit coupling or a Hubbard U. D3 adds an attraction between pairs of atoms, whose strength goes by their elements and their numbers of neighbours. It is used with Becke–Johnson damping and without its three-body term. D4 has one, but its pair terms differ too, since they depend on charges and have other fitted numbers. In the binding between layers, chains or molecules, that difference outweighed the triples in about half of 38 crystals that we compared. For some elements the pairs' strength can change abruptly with the number of neighbours, which put steps of up to 75 meV per atom in the energies of their measured crystals as we scaled the cells. Such steps turned up with Cr, Mn, Fe, Co, Ni, Ge, Mo, Tc, Ru, Pd, In, Sn, W, Re, Tl and Pb, though seldom with some of them.", "caveats": ["Spin–orbit coupling, which is left out, may narrow this gap. In our tests on 186 insulators with lead, pooled over methods from PBE and r²SCAN to hybrids and G₀W₀, it took 0.3 eV off the gap in the median, and up to 1.4."]}, "notes": ["The dispersion term of r²SCAN+D3 can change abruptly with an atom's number of neighbours. As we scaled measured crystals' cells, this put steps of up to 6 meV per atom in the energies of some with Pb. We didn't check this crystal or its elements' references for such a step. One could make its cell and energy wrong."], "values": {"volume_Å3_per_atom": 21.2, "density_g_per_cm3": 7.89, "formation_energy_eV_per_atom": -1.471, "band_gap_eV": 2.24, "least_direct_gap_eV": 2.27, "magnetic_order": "none"}, "structure": {"cell": {"a": 16.223, "b": 8.921, "c": 21.295, "beta": 97.88}, "sites": [["Pb", "8f", 0.032, 0.1525, 0.9467], ["Pb", "8f", 0.0389, 0.2389, 0.1144], ["Pb", "8f", 0.1124, 0.4606, 0.5147], ["Pb", "8f", 0.1155, 0.3662, 0.6831], ["Pb", "8f", 0.1391, 0.2337, 0.2828], ["Pb", "8f", 0.1907, 0.0647, 0.5764], ["Pb", "8f", 0.229, 0.1668, 0.8539], ["B", "8f", 0.2176, 0.0024, 0.7146], ["O", "8f", 0.0157, 0.3465, 0.0185], ["O", "8f", 0.0655, 0.045, 0.0493], ["O", "8f", 0.103, 0.2604, 0.5888], ["O", "8f", 0.143, 0.4226, 0.124], ["O", "8f", 0.1903, 0.1065, 0.1709], ["O", "8f", 0.2282, 0.035, 0.2783], ["O", "8f", 0.2332, 0.1459, 0.696], ["Br", "4c", 0.25, 0.25, 0], ["Br", "4e", 0, 0.9552, 0.25], ["Br", "8f", 0.0758, 0.4624, 0.8494], ["Br", "8f", 0.1688, 0.1406, 0.4163]], "relaxed_in": "r²SCAN+D3", "starting_structure": "a measured one from the Crystallography Open Database", "before_relaxation": {"space_group": "C2/c", "cell": {"a": 16.197, "b": 8.928, "c": 21.278, "beta": 97.88}, "sites": [["Pb", "8f", 0.0327, 0.1523, 0.9465], ["Pb", "8f", 0.0384, 0.2387, 0.1143], ["Pb", "8f", 0.1122, 0.4602, 0.5144], ["Pb", "8f", 0.1144, 0.3654, 0.6833], ["Pb", "8f", 0.1393, 0.2347, 0.2827], ["Pb", "8f", 0.1901, 0.0647, 0.5756], ["Pb", "8f", 0.2295, 0.1655, 0.8533], ["B", "8f", 0.2165, 0.0036, 0.716], ["O", "8f", 0.0158, 0.3455, 0.0181], ["O", "8f", 0.066, 0.0442, 0.0491], ["O", "8f", 0.1024, 0.2611, 0.5892], ["O", "8f", 0.1428, 0.4212, 0.1253], ["O", "8f", 0.1899, 0.1037, 0.1706], ["O", "8f", 0.2286, 0.0388, 0.279], ["O", "8f", 0.2336, 0.1463, 0.6986], ["Br", "4c", 0.25, 0.25, 0], ["Br", "4e", 0, 0.9516, 0.25], ["Br", "8f", 0.0765, 0.4611, 0.8505], ["Br", "8f", 0.1693, 0.1418, 0.417]]}}, "measured": ["Measured at an unlisted temperature: a = 16.197 Å, b = 8.928 Å, c = 21.278 Å and β = 97.88° (Dong et al., Inorganic Chemistry, 2013; COD 4336254). The relaxed volume is 0.2% larger. In the measured cell, the relaxed fractional coordinates put every atom within 0.06 Å of its measured place."], "notes_on_the_results": {"notes": ["Relaxed Pb₇O₄(BO₃)Br₃: space group C2/c, 72 atoms in the primitive cell, 21.20 Å³ per atom, 7.89 g/cm³", "Neighbours: Pb1 has 4 O (1 at 2.35, 2 at 2.38 and 1 at 2.42 Å), 3 Br (1 at 3.55, 1 at 3.58 and 1 at 3.67 Å) and 2 Pb at 3.64 and 3.66 Å [1 more Br at 4.26 Å]. Pb2 has 4 O (3 at 2.24 to 2.34 and 1 at 2.84 Å), 3 Br (1 at 3.40, 1 at 3.46 and 1 at 3.96 Å) and 9 Pb at 3.64 to 3.95 Å [1 more Br at 4.47 Å]. Pb3 has 4 O at 2.33 to 2.54 Å and 2 Br at 3.46 and 3.55 Å [2 more Br at 3.73 to 3.76 Å]. Pb4 has 4 O (2 at 2.20 to 2.34 and 2 at 2.70 to 2.73 Å, the nearest two 82° apart), 3 Br (1 at 3.20, 1 at 3.78 and 1 at 3.81 Å) and 6 Pb at 3.68 to 4.05 Å [1 more Br at 4.33 Å]. Pb5 has 3 O (1 at 2.30, 1 at 2.32 and 1 at 2.86 Å, the nearest two 79° apart) and 3 Br (1 at 2.94, 1 at 3.29 and 1 at 3.37 Å). Pb6 has 4 O at 2.26 to 2.65 Å and 3 Br (2 at 3.45 and 1 at 3.47 Å) [1 more Br at 4.00 Å]. Pb7 has 3 O (1 at 2.21, 1 at 2.41 and 1 at 2.50 Å) and 3 Br (1 at 3.17, 1 at 3.26 and 1 at 3.62 Å) [1 more O at 3.38 Å]. B has 3 O (1 at 1.37 and 2 at 1.38 Å). O1, O2 and O3 have 4 Pb at 2.20 to 2.42 Å. O4 has 4 Pb (1 at 2.21, 2 at 2.34 and 1 at 2.54 Å). O5 has 1 B at 1.38 Å and 4 Pb (2 at 2.50 to 2.53 and 2 at 2.84 to 2.86 Å). O6 has 1 B at 1.38 Å and 3 Pb (1 at 2.30, 1 at 2.41 and 1 at 2.70 Å). O7 has 1 B at 1.37 Å and 3 Pb (1 at 2.32, 1 at 2.65 and 1 at 2.73 Å). Br1 has 8 Pb at 3.17 to 3.67 Å. Br2 has 6 Pb (2 at 3.37, 2 at 3.81 and 2 at 3.96 Å, the nearest two 85° apart). Br3 has 7 Pb at 3.20 to 3.78 Å. Br4 has 6 Pb at 2.94 to 3.55 Å. The shortest Pb–B distance is 2.95 Å.", "Formation energy: −1.471 eV per atom, from fcc Pb (space group Fm-3m), α-rhombohedral B (space group R-3m), O₂ molecules and solid Br₂ (space group Cmce).", "Magnetism: no moments survive from a start with parallel spins.", "Band gap (r²SCAN+D3): 2.24 eV, indirect, from a point near k = (0, 0.35, 0) to Γ. At their nearest, the two edges' k-points lie 0.25 Å⁻¹ apart. The least direct gap is 2.27 eV, at Γ. Spin–orbit coupling, which is left out, may narrow this gap. In our tests on 186 insulators with lead, pooled over methods from PBE and r²SCAN to hybrids and G₀W₀, it took 0.3 eV off the gap in the median, and up to 1.4. Here k is in the reciprocal axes of the conventional cell."]}, "run_times": {"this_calculation": ["The learned potential PET-MAD, first guess at the structure, which DFT may not use (72 atoms): 17 s on 4 vCPUs (AMD EPYC).", "r²SCAN+D3 single point (72 atoms, 9 k-points, spin-polarised): 26 s on 16 vCPUs (AMD EPYC).", "r²SCAN+D3 relaxation, 2 runs (72 atoms): 47 s (9 k-points, 9 steps) and 61 s (30 k-points, 2 steps) on 16 vCPUs (AMD EPYC).", "r²SCAN+D3 single point with band energies, 2 runs (72 atoms, 9 k-points): 30 s (bands at 13 k-points) and 46 s (bands at 32 k-points) on 16 vCPUs (AMD EPYC).", "s-dftd3, D3 dispersion energies at several volumes (72 atoms): 1 s on 4 vCPUs (AMD EPYC).", "Together these used 57 vCPU-minutes."]}}